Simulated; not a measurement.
{"material": "VPt₂ on β-Ga₂O₃(100)", "family": "contacts to zinc oxide and gallium oxide", "design": {"semiconductor": "beta-Ga2O3", "face": "(100)", "contact": "VPt2"}, "name": "VPt₂ on β-Ga₂O₃(100)", "semiconductor": "beta-Ga2O3", "semiconductor_face": "(100)", "contact": "VPt2", "contact_structure": "relaxed from COD 1538092", "contact_space_group": "Immm", "spin": "none, so any magnetic order is left out", "terminating_element": null, "segregated_element": null, "method": "Periodic cells of alternating semiconductor and contact, each with two interfaces and its own orientation of the contact, which takes the strain. The learned potential PET-MAD chose each cell's endings and arrangement. The DFT code then relaxed all but the semiconductor's middle in r²SCAN (PAW, 480 eV). A barrier joins r²SCAN's Fermi level to the bulk's HSE06 band edges through the electrostatic potential in that middle. It and the interface energy are means of the cell's two interfaces. The interface energy is against the bulk semiconductor and the strained contact, whose strain energy is the learned potential's, at the chemical potentials given, which are in the middle of any range that is left free, and against the pure element for any added atoms. That with no reservoir has each cell at the potentials that favour it least, of those that the two crystals allow. A relaxation has settled once its forces are under 0.12 eV/Å and the next step promises under 0.03 eV, or once they are under 0.35 eV/Å and two steps have gained under 0.03 eV.", "check_against_measurements": {"summary": "This method failed its comparison with measurements on such contacts. Against published electron barriers of 28 contacts on ZnO and β-Ga₂O₃, it was 0.57 eV off (root mean square), and 0.28 eV too low on average. The difference between two contacts was 0.75 eV off, which is worse than the 0.25 eV of predicting none, as it makes barriers vary with the metal far more than measured ones do. Compounds and interface energies are unchecked. That comparison came before the search was made to favour stoichiometric faces, and a rerun of most of its cases was still worse than predicting none. The calculated gaps of ZnO and β-Ga₂O₃ are only 2.50 and 4.19 eV, against a measured 3.35 (as quoted in Allen's thesis, University of Canterbury, 2008) and 4.88 (as quoted by Mock et al., Physical Review B 96, 245205, 2017), so hole barriers are probably too low. So these values are this method's, and aren't known to be a real contact's.", "properties": {}}, "notes": ["every interface is clean and at 0 K; the search lets the outer 3 to 4 Å of each crystal mix, which for a reactive metal can take up most or all of the contact, as that may be only 11 Å thick", "the search is short and can miss the lowest arrangement, and the barriers have no image lowering or band bending", "the k-mesh is shifted to leave out the zone's centre, so states at a band's very edge aren't sampled; a negative barrier means that the Fermi level lies in the band, and its size is rough", "in choosing the cells, any more or less O than a stoichiometric face has was priced at whichever end of the semiconductor's range of chemical potentials favours it least"], "caution": "Some of these results are doubtful; see the notes after them.", "electron_barrier_eV": 0.72, "hole_barrier_eV": 3.46, "hse06_band_gap_eV": 4.19, "interface_energy_J_per_m2": 1.37, "interface_energy_with_no_reservoir_J_per_m2": 2.34, "values_are": "means over the cells", "cells_without_a_result": 0, "barrier_standard_error_eV": 0.28, "barrier_standard_error_is": "from the difference between a cell's two interfaces", "chemical_potentials_against_the_elements_eV": {"Ga": -2.61, "O": -1.74, "V": -0.9, "Pt": -0.45}, "cells": [{"contact_face": "(011)", "contact_strains_percent": [6.7, -0.8], "area_angstrom2": 52.9, "formula": "Ga40O60Pt29V19", "electron_barrier_eV": 0.45, "hole_barrier_eV": 3.74, "interface_energy_J_per_m2": 1.64, "rough_electron_barriers_at_the_semiconductors_upper_and_lower_faces_from_the_field_in_its_middle_eV": [0.56, 0.33], "k_mesh": [6, 4, 1], "largest_force_eV_per_angstrom": 0.094, "relaxation_settled": true, "thickest_mixed_layer_angstrom": 1.5, "contact_atoms": 48, "contact_atoms_over_3.6_angstrom_from_the_semiconductors": 19, "structure_from_the_learned_potential": {"lattice_angstrom": [[0.0, 5.808, 0.0], [-9.115, 0.0, 0.0], [-4.668, -1.47, 33.921]], "species": ["Pt", "Pt", "Pt", "Pt", "Pt", "Pt", "Pt", "Ga", "Ga", "V", "V", "V", "O", "O", "O", "O", "O", "O", "Ga", "Ga", "Ga", "Ga", "Ga", "O", "Ga", "O", "O", "O", "O", "O", "O", "O", "O", "O", "O", "O", "Ga", "Ga", "Ga", "Ga", "Ga", "Ga", "O", "O", "O", "O", "O", "O", "Ga", "Ga", "Ga", "Ga", "Ga", "Ga", "O", "O", "O", "O", "O", "O", "O", "O", "O", "O", "O", "O", "Ga", "Ga", "Ga", "Ga", "Ga", "Ga", "O", "O", "O", "O", "O", "O", "Ga", "Ga", "Ga", "Ga", "Ga", "Ga", "O", "O", "O", "O", "O", "O", "O", "O", "O", "O", "O", "Ga", "O", "Ga", "Ga", "Ga", "Ga", "Ga", "O", "O", "O", "O", "O", "O", "V", "V", "V", "V", "Ga", "Ga", "Pt", "Pt", "Pt", "Pt", "Pt", "Pt", "V", "V", "V", "V", "Pt", "Pt", "Pt", "Pt", "Pt", "Pt", "Pt", "Pt", "V", "V", "V", "V", "Pt", "Pt", "Pt", "Pt", "Pt", "Pt", "Pt", "Pt", "V", "V", "V", "V"], "cartesian_positions_angstrom": [[-5.638, 2.944, -12.545], [-5.786, 5.735, -12.509], [-1.003, 1.35, -12.348], [-1.004, 4.327, -12.288], [-3.579, 1.447, -11.503], [-3.566, 4.335, -11.432], [-8.056, 2.817, -11.321], [-8.197, 5.719, -11.358], [-5.987, 1.518, -10.49], [-6.155, 4.505, -10.377], [-1.621, 2.728, -10.296], [-1.703, 0.154, -10.039], [-6.011, 0.034, -9.165], [-0.267, 0.058, -9.092], [-5.976, 2.939, -8.99], [-2.95, 0.101, -8.9], [-0.222, 2.904, -8.878], [-2.855, 2.944, -8.77], [-7.662, 2.912, -8.059], [-4.46, 2.936, -7.88], [-1.49, 2.992, -7.508], [-9.094, -0.025, -7.108], [-6.083, 5.756, -7.118], [-7.605, 4.534, -7.193], [-3.063, 5.766, -7.006], [-4.57, 4.541, -7.02], [-7.595, 1.352, -7.041], [-4.572, 1.355, -6.923], [-1.501, 1.325, -6.795], [-1.499, 4.616, -6.774], [-3.086, 0.166, -5.044], [0.08, 0.157, -5.081], [-6.101, 0.142, -5.124], [-3.038, 2.77, -4.931], [0.0, 2.77, -4.931], [-6.076, 2.77, -4.931], [-1.519, 1.561, -4.864], [-7.596, 1.561, -4.864], [-4.557, 1.561, -4.864], [-3.038, 4.38, -4.054], [0.0, 4.38, -4.054], [-6.076, 4.38, -4.054], [-1.519, 4.423, -3.02], [-7.596, 4.423, -3.02], [-4.557, 4.423, -3.02], [-1.519, 1.426, -2.931], [-7.596, 1.426, -2.931], [-4.557, 1.426, -2.931], [0.0, 1.469, -1.897], [-6.076, 1.469, -1.897], [-3.038, 1.469, -1.897], [-1.519, 4.288, -1.087], [-7.596, 4.288, -1.087], [-4.557, 4.288, -1.087], [0.0, 3.079, -1.02], [-6.076, 3.079, -1.02], [-3.038, 3.079, -1.02], [0.0, 5.69, -0.913], [-6.076, 5.69, -0.913], [-3.038, 5.69, -0.913], [-1.519, 4.504, 0.913], [-7.596, 4.504, 0.913], [-4.557, 4.504, 0.913], [-1.519, 1.308, 1.02], [-7.596, 1.308, 1.02], [-4.557, 1.308, 1.02], [0.0, 0.099, 1.087], [-6.076, 0.099, 1.087], [-3.038, 0.099, 1.087], [-1.519, 2.918, 1.897], [-7.596, 2.918, 1.897], [-4.557, 2.918, 1.897], [0.0, 2.961, 2.931], [-6.076, 2.961, 2.931], [-3.038, 2.961, 2.931], [0.0, 5.772, 3.02], [-6.076, 5.772, 3.02], [-3.038, 5.772, 3.02], [-7.596, 0.006, 4.054], [-4.557, 0.006, 4.054], [-1.519, 0.006, 4.054], [0.0, 2.826, 4.864], [-6.076, 2.826, 4.864], [-3.038, 2.826, 4.864], [-7.596, 1.616, 4.931], [-4.557, 1.616, 4.931], [-1.519, 1.616, 4.931], [-7.574, 4.243, 5.124], [-4.635, 4.232, 5.076], [-1.462, 4.225, 5.047], [-3.051, 5.6, 6.765], [-3.048, 3.083, 6.79], [-9.108, 3.017, 6.926], [-6.066, 3.012, 7.021], [-9.094, 5.666, 7.038], [-1.491, 4.445, 7.011], [-6.08, 5.636, 7.198], [-7.606, 4.416, 7.118], [-4.573, 4.419, 7.088], [-3.029, 1.419, 7.503], [-0.061, 1.456, 7.931], [-5.996, 1.456, 8.042], [-1.688, 1.462, 8.781], [-4.324, 1.474, 8.85], [-1.621, 4.339, 8.918], [-7.643, 1.424, 9.04], [-7.743, 4.239, 9.112], [-4.282, 4.369, 9.064], [-2.885, 4.496, 10.032], [-2.996, 1.265, 10.29], [-7.462, 5.584, 10.39], [-7.501, 2.94, 10.464], [-5.52, 4.312, 11.438], [-0.928, 5.785, 11.429], [-5.656, 1.264, 11.448], [-1.088, 2.813, 11.427], [-3.62, 2.902, 12.277], [-3.421, 5.726, 12.386], [-8.166, 1.356, 12.45], [-8.111, 4.298, 12.497], [-6.168, 2.828, 13.667], [-6.172, 5.778, 13.697], [-1.61, 4.24, 13.68], [-1.597, 1.464, 13.674], [-8.723, 2.839, 14.773], [-8.744, 5.753, 14.768], [-4.175, 4.291, 14.681], [-4.167, 1.411, 14.671], [-2.077, 2.848, 15.84], [-2.086, 5.753, 15.824], [-6.605, 4.3, 15.831], [-6.604, 1.393, 15.831], [-4.658, 2.846, 16.966], [-4.655, 5.742, 16.961], [-0.096, 4.311, 16.964], [-0.093, 1.385, 16.974], [-7.233, 2.848, 18.1], [-7.238, 5.748, 18.109], [-2.717, 4.3, 18.114], [-2.716, 1.382, 18.106], [-0.571, 2.859, 19.127], [-0.563, 5.739, 19.168], [-5.153, 4.285, 19.24], [-5.175, 1.394, 19.236], [-3.194, 2.783, 20.233], [-3.163, 5.802, 20.27], [-7.685, 4.27, 20.298], [-7.719, 1.421, 20.304]]}, "structure_relaxed_in_r2scan": {"lattice_angstrom": [[0.0, 5.808, 0.0], [-9.115, 0.0, 0.0], [-4.821, -1.419, 33.88]], "species": ["Pt", "Pt", "Pt", "Pt", "Pt", "Pt", "Pt", "Ga", "Ga", "V", "V", "V", "O", "O", "O", "O", "O", "O", "Ga", "Ga", "Ga", "Ga", "Ga", "O", "Ga", "O", "O", "O", "O", "O", "O", "O", "O", "O", "O", "O", "Ga", "Ga", "Ga", "Ga", "Ga", "Ga", "O", "O", "O", "O", "O", "O", "Ga", "Ga", "Ga", "Ga", "Ga", "Ga", "O", "O", "O", "O", "O", "O", "O", "O", "O", "O", "O", "O", "Ga", "Ga", "Ga", "Ga", "Ga", "Ga", "O", "O", "O", "O", "O", "O", "Ga", "Ga", "Ga", "Ga", "Ga", "Ga", "O", "O", "O", "O", "O", "O", "O", "O", "O", "O", "O", "Ga", "O", "Ga", "Ga", "Ga", "Ga", "Ga", "O", "O", "O", "O", "O", "O", "V", "V", "V", "V", "Ga", "Ga", "Pt", "Pt", "Pt", "Pt", "Pt", "Pt", "V", "V", "V", "V", "Pt", "Pt", "Pt", "Pt", "Pt", "Pt", "Pt", "Pt", "V", "V", "V", "V", "Pt", "Pt", "Pt", "Pt", "Pt", "Pt", "Pt", "Pt", "V", "V", "V", "V"], "cartesian_positions_angstrom": [[-5.622, 2.873, -12.517], [-5.773, 5.697, -12.466], [-0.923, 1.314, -12.306], [-1.009, 4.291, -12.314], [-3.521, 1.408, -11.467], [-3.546, 4.308, -11.391], [-8.039, 2.862, -11.286], [-8.171, 5.634, -11.373], [-5.951, 1.525, -10.46], [-6.099, 4.529, -10.352], [-1.593, 2.758, -10.333], [-1.693, 0.096, -10.032], [-6.028, 0.045, -9.109], [-0.28, 0.018, -9.037], [-5.989, 2.947, -8.943], [-2.946, 0.094, -8.88], [-0.205, 2.89, -8.849], [-2.855, 2.948, -8.767], [-7.662, 2.918, -8.008], [-4.452, 2.945, -7.864], [-1.495, 2.988, -7.524], [-9.106, -0.036, -7.104], [-6.08, 5.761, -7.112], [-7.604, 4.537, -7.129], [-3.055, 5.76, -7.002], [-4.565, 4.544, -6.978], [-7.599, 1.354, -6.975], [-4.566, 1.359, -6.889], [-1.505, 1.325, -6.774], [-1.504, 4.596, -6.734], [-3.082, 0.175, -5.009], [0.069, 0.167, -5.038], [-6.095, 0.151, -5.081], [-3.038, 2.77, -4.931], [0.0, 2.77, -4.931], [-6.076, 2.77, -4.931], [-1.519, 1.561, -4.864], [-7.596, 1.561, -4.864], [-4.557, 1.561, -4.864], [-3.038, 4.38, -4.054], [0.0, 4.38, -4.054], [-6.076, 4.38, -4.054], [-1.519, 4.423, -3.02], [-7.596, 4.423, -3.02], [-4.557, 4.423, -3.02], [-1.519, 1.426, -2.931], [-7.596, 1.426, -2.931], [-4.557, 1.426, -2.931], [0.0, 1.469, -1.897], [-6.076, 1.469, -1.897], [-3.038, 1.469, -1.897], [-1.519, 4.288, -1.087], [-7.596, 4.288, -1.087], [-4.557, 4.288, -1.087], [0.0, 3.079, -1.02], [-6.076, 3.079, -1.02], [-3.038, 3.079, -1.02], [0.0, 5.69, -0.913], [-6.076, 5.69, -0.913], [-3.038, 5.69, -0.913], [-1.519, 4.504, 0.913], [-7.596, 4.504, 0.913], [-4.557, 4.504, 0.913], [-1.519, 1.308, 1.02], [-7.596, 1.308, 1.02], [-4.557, 1.308, 1.02], [0.0, 0.099, 1.087], [-6.076, 0.099, 1.087], [-3.038, 0.099, 1.087], [-1.519, 2.918, 1.897], [-7.596, 2.918, 1.897], [-4.557, 2.918, 1.897], [0.0, 2.961, 2.931], [-6.076, 2.961, 2.931], [-3.038, 2.961, 2.931], [0.0, 5.772, 3.02], [-6.076, 5.772, 3.02], [-3.038, 5.772, 3.02], [-7.596, 0.006, 4.054], [-4.557, 0.006, 4.054], [-1.519, 0.006, 4.054], [0.0, 2.826, 4.864], [-6.076, 2.826, 4.864], [-3.038, 2.826, 4.864], [-7.596, 1.616, 4.931], [-4.557, 1.616, 4.931], [-1.519, 1.616, 4.931], [-7.58, 4.234, 5.078], [-4.62, 4.221, 5.03], [-1.47, 4.216, 5.009], [-3.046, 5.61, 6.741], [-3.046, 3.075, 6.774], [-9.119, 3.021, 6.888], [-6.054, 3.016, 6.962], [-9.106, 5.682, 6.987], [-1.49, 4.45, 7.005], [-6.065, 5.648, 7.117], [-7.604, 4.438, 7.092], [-4.563, 4.423, 7.088], [-3.026, 1.418, 7.526], [-0.047, 1.458, 7.925], [-5.999, 1.452, 8.003], [-1.679, 1.473, 8.787], [-4.333, 1.469, 8.849], [-1.645, 4.337, 8.891], [-7.614, 1.45, 9.01], [-7.719, 4.278, 9.008], [-4.3, 4.362, 9.032], [-2.902, 4.453, 10.024], [-2.996, 1.305, 10.318], [-7.521, 5.518, 10.419], [-7.554, 3.058, 10.439], [-5.52, 4.332, 11.43], [-0.965, 5.765, 11.483], [-5.659, 1.258, 11.51], [-1.092, 2.882, 11.443], [-3.654, 2.923, 12.267], [-3.408, 5.737, 12.392], [-8.201, 1.361, 12.418], [-8.064, 4.307, 12.553], [-6.213, 2.824, 13.701], [-6.233, 5.788, 13.732], [-1.653, 4.229, 13.716], [-1.636, 1.47, 13.71], [-8.786, 2.827, 14.777], [-8.793, 5.783, 14.782], [-4.232, 4.304, 14.694], [-4.228, 1.424, 14.646], [-2.141, 2.846, 15.846], [-2.147, 5.753, 15.824], [-6.682, 4.3, 15.84], [-6.654, 1.4, 15.852], [-4.732, 2.843, 16.962], [-4.722, 5.746, 16.96], [-0.166, 4.317, 16.971], [-0.172, 1.393, 16.988], [-7.322, 2.857, 18.111], [-7.328, 5.754, 18.116], [-2.793, 4.306, 18.104], [-2.796, 1.374, 18.102], [-0.666, 2.86, 19.142], [-0.659, 5.727, 19.17], [-5.241, 4.306, 19.203], [-5.242, 1.399, 19.233], [-3.273, 2.784, 20.194], [-3.277, 5.784, 20.244], [-7.791, 4.275, 20.29], [-7.838, 1.432, 20.299]]}}, {"contact_face": "(001)", "contact_strains_percent": [4.2, -1.7], "area_angstrom2": 52.9, "formula": "Ga52O81Pt30V19", "electron_barrier_eV": 1.0, "hole_barrier_eV": 3.19, "interface_energy_J_per_m2": 1.09, "rough_electron_barriers_at_the_semiconductors_upper_and_lower_faces_from_the_field_in_its_middle_eV": [1.54, 0.45], "k_mesh": [4, 4, 1], "largest_force_eV_per_angstrom": 0.239, "relaxation_settled": true, "thickest_mixed_layer_angstrom": 0.2, "contact_atoms": 49, "contact_atoms_over_3.6_angstrom_from_the_semiconductors": 28, "structure_from_the_learned_potential": {"lattice_angstrom": [[3.038, 5.808, 0.0], [-6.077, 5.808, 0.0], [-0.253, -3.507, 41.153]], "species": ["Pt", "Pt", "Pt", "Pt", "Pt", "Pt", "Pt", "Pt", "Pt", "Pt", "V", "V", "V", "V", "V", "O", "O", "O", "V", "Ga", "Ga", "O", "O", "O", "O", "O", "O", "O", "Ga", "O", "Ga", "O", "Ga", "Ga", "Ga", "Ga", "O", "O", "O", "O", "O", "O", "Ga", "Ga", "Ga", "Ga", "Ga", "Ga", "O", "O", "O", "O", "O", "O", "O", "O", "O", "O", "O", "O", "Ga", "Ga", "Ga", "Ga", "Ga", "Ga", "O", "O", "O", "O", "O", "O", "Ga", "Ga", "Ga", "Ga", "Ga", "Ga", "O", "O", "O", "O", "O", "O", "O", "O", "O", "O", "O", "O", "Ga", "Ga", "Ga", "Ga", "Ga", "Ga", "O", "O", "O", "O", "O", "O", "Ga", "Ga", "Ga", "Ga", "Ga", "Ga", "O", "O", "O", "O", "O", "O", "O", "O", "O", "O", "O", "O", "Ga", "Ga", "Ga", "Ga", "Ga", "Ga", "O", "O", "O", "O", "O", "O", "Ga", "Ga", "Ga", "Ga", "O", "O", "Ga", "Ga", "O", "O", "O", "O", "O", "O", "Ga", "O", "Ga", "V", "V", "V", "Pt", "Pt", "Pt", "Pt", "Pt", "Pt", "Pt", "Pt", "Pt", "Pt", "V", "V", "V", "V", "V", "Pt", "Pt", "Pt", "Pt", "Pt", "Pt", "Pt", "Pt", "Pt", "Pt", "V", "V", "V", "V", "V"], "cartesian_positions_angstrom": [[0.035, 8.38, -17.435], [-4.83, 6.03, -17.42], [1.87, 4.883, -17.383], [-0.531, 3.713, -17.358], [-2.429, 7.21, -17.374], [-0.309, 6.114, -15.874], [-2.62, 4.828, -15.863], [-2.067, 9.469, -15.856], [-0.931, 1.46, -15.811], [-4.532, 8.374, -15.722], [-4.802, 5.967, -14.891], [1.894, 4.92, -14.788], [-2.363, 7.151, -14.675], [0.029, 8.42, -14.621], [-0.429, 3.829, -14.583], [0.637, 4.852, -13.482], [-3.55, 6.171, -13.392], [-2.98, 11.493, -13.34], [-1.616, 10.042, -13.199], [1.633, 7.045, -13.056], [-4.486, 7.812, -13.005], [-3.123, 3.187, -12.88], [-2.873, 8.717, -12.86], [-0.128, 2.672, -12.779], [1.356, 7.244, -11.168], [-4.53, 7.461, -11.075], [-4.56, 4.327, -11.087], [-1.508, 7.489, -10.9], [-3.039, 2.924, -10.845], [1.588, 4.2, -10.899], [0.011, 3.147, -10.838], [-1.545, 4.215, -10.879], [-2.968, 8.759, -10.756], [-4.556, 5.883, -10.058], [-1.529, 5.869, -10.015], [1.513, 5.794, -9.989], [0.018, 0.09, -9.024], [-3.067, 5.888, -9.011], [-0.005, 5.845, -8.988], [-0.002, 2.845, -8.946], [-3.035, 2.902, -8.918], [-3.025, 8.728, -8.868], [-1.514, 2.931, -7.869], [1.508, 2.925, -7.854], [-1.498, 8.734, -7.832], [-3.035, 11.562, -7.044], [-3.041, 5.75, -7.044], [-0.002, 5.751, -7.034], [1.518, 4.548, -7.024], [-1.52, 4.541, -7.014], [-4.554, 4.546, -6.996], [1.524, 7.155, -6.9], [-4.562, 7.153, -6.892], [-1.516, 7.144, -6.889], [-3.036, 5.96, -5.067], [-0.003, 0.151, -5.068], [0.003, 5.959, -5.066], [-3.038, 8.578, -4.931], [0.0, 2.77, -4.931], [0.0, 8.578, -4.931], [-1.519, 7.369, -4.864], [-4.557, 7.369, -4.864], [-1.519, 1.561, -4.864], [-3.038, 4.38, -4.054], [-3.038, 10.188, -4.054], [0.0, 4.38, -4.054], [-1.519, 4.423, -3.02], [-4.557, 4.423, -3.02], [1.519, 4.423, -3.02], [-1.519, 7.234, -2.931], [-4.557, 7.234, -2.931], [1.519, 7.234, -2.931], [0.0, 7.276, -1.897], [-3.038, 7.276, -1.897], [0.0, 1.469, -1.897], [-1.519, 4.288, -1.087], [-1.519, 10.096, -1.087], [1.519, 4.288, -1.087], [0.0, 3.079, -1.02], [-3.038, 3.079, -1.02], [-3.038, 8.886, -1.02], [0.0, 5.69, -0.913], [-3.038, 5.69, -0.913], [-3.038, 11.498, -0.913], [-1.519, 4.504, 0.913], [-4.557, 4.504, 0.913], [1.519, 4.504, 0.913], [-1.519, 7.116, 1.02], [-4.557, 7.116, 1.02], [1.519, 7.116, 1.02], [0.0, 5.907, 1.087], [-3.038, 5.907, 1.087], [0.0, 0.099, 1.087], [-1.519, 2.918, 1.897], [-1.519, 8.726, 1.897], [1.519, 2.918, 1.897], [0.0, 2.961, 2.931], [-3.038, 2.961, 2.931], [-3.038, 8.769, 2.931], [0.0, 5.772, 3.02], [-3.038, 5.772, 3.02], [-3.038, 11.58, 3.02], [1.519, 5.814, 4.054], [-1.519, 5.814, 4.054], [-4.557, 5.814, 4.054], [0.0, 2.826, 4.864], [0.0, 8.634, 4.864], [-3.038, 8.634, 4.864], [-4.557, 7.424, 4.931], [-1.519, 1.616, 4.931], [-1.519, 7.424, 4.931], [1.514, 4.228, 5.047], [-1.52, 4.23, 5.048], [-1.514, 10.037, 5.046], [-3.026, 8.854, 6.862], [-0.017, 3.05, 6.872], [-3.031, 3.036, 6.889], [-3.052, 11.453, 6.944], [-3.029, 5.633, 6.961], [0.001, 5.659, 6.977], [-4.561, 4.444, 7.042], [1.512, 4.445, 7.04], [-1.513, 4.443, 7.052], [-3.006, 7.255, 7.796], [-0.038, 1.444, 7.806], [0.012, 7.263, 7.87], [-4.56, 7.311, 8.764], [-1.518, 7.231, 8.888], [-1.512, 1.485, 8.921], [-1.538, 10.12, 8.982], [1.519, 4.37, 8.991], [-1.502, 4.334, 9.03], [-3.059, 4.329, 10.026], [0.026, 4.33, 10.039], [-3.043, 10.186, 10.047], [-4.554, 7.244, 10.635], [0.041, 0.218, 10.896], [-3.086, 5.97, 10.899], [-1.61, 7.316, 10.814], [-1.433, 1.574, 10.877], [-0.052, 8.502, 10.923], [-3.104, 8.531, 10.923], [0.096, 2.773, 11.024], [0.056, 5.858, 11.151], [-1.562, 1.531, 12.869], [-1.625, 6.868, 12.909], [0.176, 6.046, 13.055], [-2.861, 10.094, 13.134], [-0.756, 2.402, 14.286], [-2.334, 6.175, 14.318], [-4.024, 9.523, 14.332], [-4.755, 4.856, 14.369], [-0.162, 4.781, 15.106], [-4.483, 7.224, 15.276], [-2.682, 3.773, 15.344], [2.25, 5.975, 15.571], [-2.036, 8.365, 15.579], [0.11, 7.152, 16.902], [-2.271, 5.986, 16.946], [1.873, 3.685, 16.963], [-0.569, 2.594, 16.961], [-4.751, 4.903, 16.985], [-0.202, 4.869, 18.29], [-2.034, 8.326, 18.308], [2.241, 6.032, 18.304], [-2.67, 3.682, 18.276], [-4.458, 7.199, 18.321], [-0.513, 2.536, 19.629], [-2.339, 6.012, 19.629], [-4.158, 9.517, 19.635], [0.096, 7.182, 19.609], [-4.767, 4.864, 19.648], [-0.209, 4.86, 21.053], [-2.033, 8.341, 21.06], [2.22, 6.029, 21.098], [-2.641, 3.691, 21.083], [-4.468, 7.193, 21.08], [0.095, 7.174, 22.376], [-4.769, 4.86, 22.394], [-0.515, 2.547, 22.397], [-2.347, 6.007, 22.376], [-4.153, 9.518, 22.422]]}, "structure_relaxed_in_r2scan": {"lattice_angstrom": [[3.038, 5.808, 0.0], [-6.077, 5.808, 0.0], [-0.185, -3.467, 41.076]], "species": ["Pt", "Pt", "Pt", "Pt", "Pt", "Pt", "Pt", "Pt", "Pt", "Pt", "V", "V", "V", "V", "V", "O", "O", "O", "V", "Ga", "Ga", "O", "O", "O", "O", "O", "O", "O", "Ga", "O", "Ga", "O", "Ga", "Ga", "Ga", "Ga", "O", "O", "O", "O", "O", "O", "Ga", "Ga", "Ga", "Ga", "Ga", "Ga", "O", "O", "O", "O", "O", "O", "O", "O", "O", "O", "O", "O", "Ga", "Ga", "Ga", "Ga", "Ga", "Ga", "O", "O", "O", "O", "O", "O", "Ga", "Ga", "Ga", "Ga", "Ga", "Ga", "O", "O", "O", "O", "O", "O", "O", "O", "O", "O", "O", "O", "Ga", "Ga", "Ga", "Ga", "Ga", "Ga", "O", "O", "O", "O", "O", "O", "Ga", "Ga", "Ga", "Ga", "Ga", "Ga", "O", "O", "O", "O", "O", "O", "O", "O", "O", "O", "O", "O", "Ga", "Ga", "Ga", "Ga", "Ga", "Ga", "O", "O", "O", "O", "O", "O", "Ga", "Ga", "Ga", "Ga", "O", "O", "Ga", "Ga", "O", "O", "O", "O", "O", "O", "Ga", "O", "Ga", "V", "V", "V", "Pt", "Pt", "Pt", "Pt", "Pt", "Pt", "Pt", "Pt", "Pt", "Pt", "V", "V", "V", "V", "V", "Pt", "Pt", "Pt", "Pt", "Pt", "Pt", "Pt", "Pt", "Pt", "Pt", "V", "V", "V", "V", "V"], "cartesian_positions_angstrom": [[-0.039, 8.358, -17.393], [-4.911, 6.026, -17.379], [1.801, 4.843, -17.342], [-0.601, 3.672, -17.319], [-2.501, 7.184, -17.339], [-0.388, 6.093, -15.887], [-2.674, 4.784, -15.824], [-2.131, 9.446, -15.846], [-1.012, 1.428, -15.762], [-4.602, 8.355, -15.686], [-4.817, 5.948, -14.866], [1.798, 4.909, -14.746], [-2.457, 7.077, -14.678], [-0.06, 8.409, -14.645], [-0.405, 3.883, -14.513], [0.575, 4.991, -13.384], [-3.563, 6.135, -13.328], [-3.008, 11.484, -13.34], [-1.568, 10.022, -13.226], [1.628, 7.046, -13.058], [-4.495, 7.819, -13.022], [-3.118, 3.114, -12.853], [-2.911, 8.772, -12.784], [-0.134, 2.705, -12.766], [1.382, 7.257, -11.138], [-4.549, 7.456, -11.046], [-4.53, 4.314, -11.042], [-1.497, 7.482, -10.852], [-3.037, 2.93, -10.846], [1.575, 4.198, -10.832], [0.015, 3.111, -10.83], [-1.533, 4.204, -10.834], [-2.967, 8.766, -10.776], [-4.552, 5.88, -10.046], [-1.525, 5.86, -9.998], [1.513, 5.8, -9.974], [0.02, 0.081, -8.996], [-3.064, 5.884, -8.982], [-0.001, 5.852, -8.955], [-0.004, 2.85, -8.911], [-3.027, 2.901, -8.893], [-3.019, 8.73, -8.862], [-1.513, 2.93, -7.855], [1.517, 2.928, -7.861], [-1.495, 8.733, -7.838], [-3.03, 11.557, -7.042], [-3.037, 5.748, -7.041], [-0.001, 5.746, -7.028], [1.521, 4.543, -6.996], [-1.518, 4.535, -6.976], [-4.55, 4.542, -6.974], [1.524, 7.148, -6.875], [-4.557, 7.154, -6.875], [-1.515, 7.147, -6.866], [-3.037, 5.966, -5.046], [-0.0, 0.157, -5.047], [0.004, 5.965, -5.044], [-3.038, 8.578, -4.931], [0.0, 2.77, -4.931], [0.0, 8.578, -4.931], [-1.519, 7.369, -4.864], [-4.557, 7.369, -4.864], [-1.519, 1.561, -4.864], [-3.038, 4.38, -4.054], [-3.038, 10.188, -4.054], [0.0, 4.38, -4.054], [-1.519, 4.423, -3.02], [-4.557, 4.423, -3.02], [1.519, 4.423, -3.02], [-1.519, 7.234, -2.931], [-4.557, 7.234, -2.931], [1.519, 7.234, -2.931], [0.0, 7.276, -1.897], [-3.038, 7.276, -1.897], [0.0, 1.469, -1.897], [-1.519, 4.288, -1.087], [-1.519, 10.096, -1.087], [1.519, 4.288, -1.087], [0.0, 3.079, -1.02], [-3.038, 3.079, -1.02], [-3.038, 8.886, -1.02], [0.0, 5.69, -0.913], [-3.038, 5.69, -0.913], [-3.038, 11.498, -0.913], [-1.519, 4.504, 0.913], [-4.557, 4.504, 0.913], [1.519, 4.504, 0.913], [-1.519, 7.116, 1.02], [-4.557, 7.116, 1.02], [1.519, 7.116, 1.02], [0.0, 5.907, 1.087], [-3.038, 5.907, 1.087], [0.0, 0.099, 1.087], [-1.519, 2.918, 1.897], [-1.519, 8.726, 1.897], [1.519, 2.918, 1.897], [0.0, 2.961, 2.931], [-3.038, 2.961, 2.931], [-3.038, 8.769, 2.931], [0.0, 5.772, 3.02], [-3.038, 5.772, 3.02], [-3.038, 11.58, 3.02], [1.519, 5.814, 4.054], [-1.519, 5.814, 4.054], [-4.557, 5.814, 4.054], [0.0, 2.826, 4.864], [0.0, 8.634, 4.864], [-3.038, 8.634, 4.864], [-4.557, 7.424, 4.931], [-1.519, 1.616, 4.931], [-1.519, 7.424, 4.931], [1.514, 4.221, 5.029], [-1.518, 4.223, 5.029], [-1.512, 10.03, 5.024], [-3.029, 8.853, 6.851], [-0.017, 3.057, 6.858], [-3.036, 3.034, 6.877], [-3.05, 11.458, 6.923], [-3.032, 5.636, 6.943], [-0.0, 5.656, 6.968], [-4.562, 4.443, 7.036], [1.515, 4.447, 7.04], [-1.516, 4.442, 7.052], [-3.006, 7.252, 7.799], [-0.042, 1.444, 7.801], [0.004, 7.26, 7.876], [-4.563, 7.308, 8.748], [-1.524, 7.228, 8.887], [-1.515, 1.485, 8.903], [-1.539, 10.127, 8.961], [1.52, 4.368, 8.974], [-1.505, 4.34, 9.013], [-3.062, 4.329, 10.016], [0.025, 4.334, 10.028], [-3.042, 10.179, 10.04], [-4.559, 7.246, 10.624], [0.04, 0.218, 10.853], [-3.098, 5.969, 10.878], [-1.608, 7.311, 10.838], [-1.435, 1.564, 10.875], [-0.051, 8.501, 10.889], [-3.106, 8.524, 10.895], [0.093, 2.77, 10.993], [0.063, 5.857, 11.129], [-1.558, 1.525, 12.838], [-1.593, 6.871, 12.881], [0.179, 6.032, 13.052], [-2.906, 10.141, 13.114], [-0.756, 2.412, 14.255], [-2.341, 6.217, 14.31], [-4.048, 9.524, 14.301], [-4.761, 4.864, 14.351], [-0.182, 4.787, 15.11], [-4.503, 7.228, 15.276], [-2.701, 3.763, 15.341], [2.218, 5.998, 15.552], [-2.049, 8.377, 15.562], [0.088, 7.159, 16.882], [-2.291, 5.994, 16.912], [1.868, 3.69, 16.93], [-0.591, 2.611, 16.926], [-4.78, 4.919, 16.95], [-0.214, 4.878, 18.286], [-2.041, 8.345, 18.267], [2.207, 6.056, 18.255], [-2.708, 3.674, 18.238], [-4.486, 7.226, 18.32], [-0.525, 2.548, 19.601], [-2.361, 6.022, 19.598], [-4.172, 9.54, 19.61], [0.076, 7.192, 19.585], [-4.783, 4.882, 19.624], [-0.229, 4.875, 21.006], [-2.05, 8.354, 21.019], [2.206, 6.039, 21.064], [-2.661, 3.702, 21.042], [-4.485, 7.216, 21.04], [0.078, 7.194, 22.327], [-4.776, 4.883, 22.331], [-0.537, 2.558, 22.358], [-2.352, 6.026, 22.324], [-4.166, 9.531, 22.384]]}}], "notes_on_the_results": {"notes": ["in cell 2 one or more of the contact's atoms have at least four O neighbours, as in their oxide, which the mixed layer's thickness can miss; the barrier is that of this reacted interface", "the search could add or remove atoms at the chemical potentials given, as if from a reservoir, and the interface energy includes what that gained; had the two crystals been their only source, with pure elements left over, the same cells would give 2.34 J/m², or less if those elements reacted in turn", "the valence edge is the highest level on the k-mesh, without spin–orbit coupling, so the gap and the hole barrier may be a little over this method's converged values"]}, "run_times": ["structure search with the learned potential PET-MAD, 2 runs (148 to 182 atoms): 998 to 1,271 s each on 16 vCPUs (AMD EPYC).", "r²SCAN relaxation, 2 runs (148 to 182 atoms): 328 to 399 s each on 16 vCPUs (AMD EPYC, Intel Xeon).", "r²SCAN single point (148 atoms): 1,589 s on 16 vCPUs (Intel Xeon).", "r²SCAN single point (182 atoms): 374 s on 16 vCPUs (AMD EPYC)."]}